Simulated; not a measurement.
{"formula": "Rb4InAsCl12", "space_group": "P4/mmm", "property": "electric field gradients and quadrupole couplings", "method": {"name": "r²SCAN+rVV10", "program": "dft", "known_error": "In our tests on 74 crystals, 83 quadrupole couplings of various elements lay typically 10% from the measured ones, and within 25% four times in five, though small ones can be far off."}, "notes": ["The gradients are for atoms at rest. Vzz is the tensor's principal value of largest size. A coupling is the size of eQVzz/h, for the isotope's tabulated quadrupole moment Q (Stone, IAEA, INDC(NDS)-0833, 2021). A site's number counts its element's sites in the structure's order.", "Spin–orbit coupling is left out, which can move the gradients at and beside In. In our tests it moved some heavy elements' by next to nothing, and Bi's in Bi₂Se₃ by over half."], "caution": "The crystal's structure or ground state is in some doubt; see the notes after the results.", "structure": {"cell": {"a": 7.097, "c": 9.693}, "sites": [["Rb", "4i", 0, 0.5, 0.2308], ["In", "1a", 0, 0, 0], ["As", "1d", 0.5, 0.5, 0.5], ["Cl", "2g", 0, 0, 0.2633], ["Cl", "2h", 0.5, 0.5, 0.2669], ["Cl", "4j", 0.2498, 0.2498, 0], ["Cl", "4k", 0.2732, 0.2732, 0.5]], "relaxed_in": "r²SCAN+rVV10", "starting_structure": "a guess, made by putting other elements into another crystal's structure, and relaxing or resizing it with learned potentials"}, "values": {"sites": {"Rb": {"Vzz_1e21_V_per_m2": -0.99, "asymmetry": 0.37, "isotope": "87Rb", "quadrupole_coupling_size_MHz": 3.2, "highest_NQR_line_MHz": 1.64}, "In": {"Vzz_1e21_V_per_m2": 2.65, "asymmetry": 0.0, "isotope": "115In", "quadrupole_coupling_size_MHz": 49.4, "highest_NQR_line_MHz": 8.23}, "As": {"Vzz_1e21_V_per_m2": -1.2, "asymmetry": 0.0, "isotope": "75As", "quadrupole_coupling_size_MHz": 9.02, "highest_NQR_line_MHz": 4.51}, "Cl1": {"Vzz_1e21_V_per_m2": 9.69, "asymmetry": 0.0, "Vzz_axis": "along c (towards a neighbouring In)", "isotope": "35Cl", "quadrupole_coupling_size_MHz": 19.1, "highest_NQR_line_MHz": 9.57}, "Cl2": {"Vzz_1e21_V_per_m2": 29.3, "asymmetry": 0.0, "Vzz_axis": "along c (towards a neighbouring As)", "isotope": "35Cl", "quadrupole_coupling_size_MHz": 57.8, "highest_NQR_line_MHz": 28.9}, "Cl3": {"Vzz_1e21_V_per_m2": 9.95, "asymmetry": 0.07, "Vzz_axis": "at right angles to c (towards a neighbouring In)", "isotope": "35Cl", "quadrupole_coupling_size_MHz": 19.7, "highest_NQR_line_MHz": 9.83}, "Cl4": {"Vzz_1e21_V_per_m2": 28.2, "asymmetry": 0.04, "Vzz_axis": "at right angles to c (towards a neighbouring As)", "isotope": "35Cl", "quadrupole_coupling_size_MHz": 55.6, "highest_NQR_line_MHz": 27.8}}}, "ground_state": {"method": "r²SCAN+rVV10", "program": "dft", "energy_above_hull_meV_per_atom": 0, "magnetic_order": "none"}, "notes_on_the_results": {"notes": ["By Löwdin's projections, Cl2's p orbital along the axis of Vzz holds 1.42 electrons, and the two across it 1.95 each on average; Cl3's p orbital along the axis of Vzz holds 1.72 electrons, and the two across it 1.94 each on average; Cl4's p orbital along the axis of Vzz holds 1.44 electrons, and the two across it 1.95 each on average. These counts move charge from anions to cations, so they compare only between sites with like neighbours, and to about 0.03 electron. In our tests such counts followed large changes of a gradient, but not always those of about 10%.", "The remaining notes are on the crystal's structure and ground state.", "At its size, the gap in r²SCAN+rVV10 is typically 20 to 40% too narrow, by our tests, and can be under half the real one."]}, "run_times": {"this_property": ["r²SCAN+rVV10 single point with electric field gradients (18 atoms, 96 k-points): 29 s on 4 vCPUs (Intel Xeon).", "r²SCAN+rVV10 single point (18 atoms, 96 k-points): 45 s on 4 vCPUs (Intel Xeon).", "Together these used 4.9 vCPU-minutes."]}}